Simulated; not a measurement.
{"formula": "C13H8ClNO3", "space_group": "P-1", "property": "effective masses", "method": {"name": "r²SCAN+rVV10 without spin–orbit coupling or phonons, as the bare bands' conductivity masses, averaged over each edge's carriers at 300 K", "program": "The DFT code and BoltzTraP2 26.3.1"}, "notes": ["A carrier's mass is the harmonic mean over directions.", "The distance to the next band is the least at one k-point, among the states within 0.1 eV of the edge.", "A density-of-states mass gives the effective density of states at 300 K, and can lie under the conductivity mass where a band isn't parabolic.", "Values are capped at 50 mₑ. A heavier mass is only rough, and the interpolation's noise can make it far too light.", "Coordinates of k are in the reciprocal axes of the conventional cell.", "The remaining notes are on the crystal's structure and ground state.", "In a crystal of molecules, the gap in r²SCAN+rVV10 was typically 35 to 45% narrower than by G₀W₀ in our tests."], "structure": {"cell": {"a": 7.062, "b": 8.644, "c": 10.053, "alpha": 78.62, "beta": 84.11, "gamma": 63.49}, "sites": [["C", "2i", 0.2168, 0.2757, 0.466], ["C", "2i", 0.2017, 0.9895, 0.7488], ["C", "2i", 0.2296, 0.3532, 0.3322], ["C", "2i", 0.2074, 0.8412, 0.8352], ["C", "2i", 0.2369, 0.1053, 0.4901], ["C", "2i", 0.2296, 0.9853, 0.6101], ["C", "2i", 0.2598, 0.266, 0.2245], ["C", "2i", 0.2394, 0.6889, 0.7871], ["C", "2i", 0.2731, 0.0134, 0.3815], ["C", "2i", 0.2628, 0.8323, 0.5644], ["C", "2i", 0.281, 0.095, 0.2488], ["C", "2i", 0.2454, 0.5325, 0.886], ["C", "2i", 0.2685, 0.6835, 0.6484], ["H", "2i", 0.1335, 0.5746, 0.9697], ["H", "2i", 0.1789, 0.1038, 0.7894], ["H", "2i", 0.1915, 0.3468, 0.5487], ["H", "2i", 0.2084, 0.4464, 0.8383], ["H", "2i", 0.1885, 0.8416, 0.9436], ["H", "2i", 0.2689, 0.3272, 0.1211], ["H", "2i", 0.2967, 0.5674, 0.6084], ["H", "2i", 0.4037, 0.4532, 0.9283], ["O", "2i", 0.2679, 0.1021, 0.0206], ["O", "2i", 0.2906, 0.8491, 0.425], ["O", "2i", 0.3605, 0.8515, 0.1553], ["N", "2i", 0.3056, 0.0101, 0.1335], ["Cl", "2i", 0.2077, 0.565, 0.2979]], "relaxed_in": "r²SCAN+rVV10", "starting_structure": "a measured one from the Crystallography Open Database"}, "values": {"electron_mass_mₑ": 12, "electron_masses_by_direction_mₑ": {"at 10° from [1−1−1]": 5.8, "at 22° from [1−11]": 22, "at 19° from [110]": 26}, "electron_density_of_states_mass_mₑ": 10, "effective_density_of_conduction_states_at_300_K_per_cm3": 8e+20, "conduction_bottom_at": "near k = (0.08, 0.25, −0.2)", "distance_to_the_next_conduction_band_eV": 0.01, "hole_mass_mₑ": 11, "hole_masses_by_direction_mₑ": {"at 9° from a": 4.9, "at 12° from [1−11]": 18, "at 15° from [1−1−1]": "over 50"}, "hole_density_of_states_mass_mₑ": 12, "effective_density_of_valence_states_at_300_K_per_cm3": 9.9e+20, "valence_top_at": "zone-boundary point k = (0, 0.5, 0)", "distance_to_the_next_valence_band_eV": 0.07}, "ground_state": {"method": "r²SCAN+rVV10", "program": "dft", "energy_above_hull_meV_per_atom": 390, "magnetic_order": "none"}, "notes_on_the_results": {"notes": ["The valence band comes within 0.02 eV of its top at a point near k = (0.08, 0.25, −0.2) too.", "Holes, whose edge lies at the zone-boundary point k = (0, 0.5, 0): 4.93 mₑ at 9° from a, 18.4 at 12° from [1−11] and 130 at 15° from [1−1−1], with a harmonic mean of 11.3. Their band comes within 0.02 eV of that edge at a point near k = (0.08, 0.25, −0.2), where the gap counts as direct. Their density-of-states mass, with all bands and valleys, is 11.6 mₑ. At the edge's own wavevector, the next band lies 0.12 eV lower. Among the states within 0.1 eV of the edge, that vertical distance falls to about 0.07 eV.", "The remaining notes are on the crystal's structure and ground state.", "Its volume ends 7% smaller than in the measured structure from which it began. The calculation leaves out thermal and zero-point expansion."], "on_the_method": {"known_error": "We have no test on crystals of molecules or on bands as narrow as its electrons' and holes', whose masses depend strongly on the functional, and whose real carriers often hop as small polarons."}}, "run_times": {"this_property": ["r²SCAN+rVV10 single point with band energies, 6 runs (52 atoms, 24 k-points): from 12 s (bands at 2 k-points) to 1.7 min (bands at 320 k-points) on 16 vCPUs (Intel Xeon), summing to 5.1 min.", "BoltzTraP2, band interpolation and Boltzmann transport (52 atoms, 6 bands, 376 irreducible k-points): 7 s on 4 vCPUs (AMD EPYC).", "Together these used 82 vCPU-minutes."]}}